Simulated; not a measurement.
{"formula": "Pb2O3", "space_group": "P2_1/c", "property": "Seebeck coefficient against doping and temperature", "of": {"carriers": "electrons"}, "method": {"name": "Boltzmann equation at a constant relaxation time, on r²SCAN's bands with spin–orbit coupling", "program": "The DFT code and BoltzTraP2 26.3.1"}, "notes": ["BoltzTraP2 interpolated the bands from 272 k-points that symmetry leaves distinct, and misses further points near the edges by about 2 meV.", "Each mass is that of one parabolic band with as many electrons and the same conductivity or Seebeck coefficient. Those are of the electrons alone, and count the undoped crystal's own among them.", "The values without an axis are for grains of all orientations side by side. In so low a symmetry the axes are the conductivity's principal ones, which are found anew at each doping and temperature.", "While one sign of carrier conducts, the coefficient depends on how the relaxation time changes with energy, and not on its length. The second set of values has scattering in proportion to the density of states, which in doped crystals missed measurements by more, nearly always falling short, and sometimes had the wrong sign.", "The highest power factor is sought among the dopings of 10¹⁷ to 10²¹ per cm³ that give the coefficient the carriers' own sign, and leave the Fermi level within 0.5 eV of the gap.", "Doping only moves the Fermi level in the static crystal's bands, which is crude at 10²¹ per cm³. Phonon drag and polarons are left out, and whether the crystal can be so doped or so heated isn't calculated.", "The remaining notes are on the crystal's structure and ground state.", "The gap in r²SCAN is typically 20 to 30% too narrow, by our tests."], "caution": "Some of these results are doubtful; see the notes after them.", "values": {"net_doping_per_cm3": [1e+18, 1e+19, 1e+20, 1e+21], "seebeck_coefficient_microvolt_per_K": {"300 K": [-615, -417, -223, -58], "600 K": [-684, -486, -288, -97], "900 K": [-709, -519, -320, -123]}, "seebeck_coefficient_with_scattering_by_density_of_states_microvolt_per_K": {"300 K": [-577, -380, -195, -45], "600 K": [-660, -462, -267, -87], "900 K": [-698, -504, -307, -118]}, "seebeck_coefficient_by_axis_microvolt_per_K": {"best conducting": {"300 K": [-605, -407, -213, -47], "600 K": [-669, -471, -273, -79], "900 K": [-693, -500, -301, -101]}, "second": {"300 K": [-647, -448, -250, -71], "600 K": [-712, -513, -314, -120], "900 K": [-739, -548, -349, -151]}, "third": {"300 K": [-618, -420, -232, -79], "600 K": [-709, -511, -314, -118], "900 K": [-711, -541, -342, -136]}}, "conductivity_over_relaxation_time_1e18_per_ohm_m_s": {"300 K": [0.02, 0.2, 2.1, 21], "600 K": [0.021, 0.2, 2.0, 20], "900 K": [0.02, 0.2, 2.0, 18]}, "conductivity_over_relaxation_time_by_axis_1e18_per_ohm_m_s": {"best conducting": {"300 K": [0.043, 0.43, 4.3, 36], "600 K": [0.039, 0.39, 3.9, 33], "900 K": [0.035, 0.35, 3.4, 29]}, "second": {"300 K": [0.013, 0.13, 1.4, 19], "600 K": [0.017, 0.17, 1.7, 20], "900 K": [0.018, 0.18, 1.8, 20]}, "third": {"300 K": [0.005, 0.05, 0.49, 6.5], "600 K": [0.0057, 0.057, 0.57, 6.7], "900 K": [0.0063, 0.061, 0.62, 6.5]}}, "undoped_seebeck_coefficient_microvolt_per_K": {"900 K": -392}, "undoped_seebeck_coefficient_with_scattering_by_density_of_states_microvolt_per_K": {"900 K": -665}, "undoped_seebeck_coefficient_by_axis_microvolt_per_K": {"best conducting": {"900 K": -559}, "second": {"900 K": -459}, "third": {"900 K": 190}}, "undoped_conductivity_over_relaxation_time_1e18_per_ohm_m_s": {"900 K": 0.0028}, "undoped_conductivity_over_relaxation_time_by_axis_1e18_per_ohm_m_s": {"best conducting": {"900 K": 0.0043}, "second": {"900 K": 0.0025}, "third": {"900 K": 0.0015}}, "undoped_carriers_of_each_sign_per_cm3": {"900 K": 1e+17}, "fermi_level_above_the_conduction_band_bottom_eV": {"300 K": [-0.12, -0.06, 0.01, 0.15], "600 K": [-0.29, -0.17, -0.05, 0.14], "900 K": [-0.48, -0.3, -0.11, 0.12]}, "conductivity_mass_in_electron_masses": {"300 K": [1.4, 1.4, 1.4, 1.4], "600 K": [1.4, 1.4, 1.4, 1.4], "900 K": [1.4, 1.4, 1.4, 1.5]}, "seebeck_mass_in_electron_masses": {"300 K": [2.6, 2.6, 2.5, 2.0], "600 K": [2.2, 2.2, 2.1, 1.7], "900 K": [1.9, 1.9, 1.9, 1.5]}, "highest_power_factor_over_relaxation_time_1e10_W_per_m_K2_s": {"300 K": 12, "600 K": 24, "900 K": 32}, "doping_at_that_power_factor_per_cm3": {"300 K": 2e+20, "600 K": 4e+20, "900 K": 5e+20}, "seebeck_coefficient_at_that_power_factor_microvolt_per_K": {"300 K": -153, "600 K": -168, "900 K": -178}, "gap_of_these_bands_eV": 1.39}, "structure": {"cell": {"a": 7.601, "b": 5.673, "c": 7.879, "beta": 113.02}, "sites": [["Pb", "4e", 0.0871, 0.2457, 0.1165], ["Pb", "4e", 0.3876, 0.7423, 0.8499], ["O", "4e", 0.0629, 0.0697, 0.3584], ["O", "4e", 0.1907, 0.5899, 0.551], ["O", "4e", 0.3677, 0.1272, 0.7621]], "relaxed_in": "r²SCAN", "starting_structure": "a calculated one from the Materials Project"}, "ground_state": {"method": "r²SCAN", "program": "dft", "energy_above_hull_meV_per_atom": 9, "magnetic_order": "none"}, "notes_on_the_results": {"notes": ["The bands have a gap of 1.39 eV, against a gap of 1.41 eV without spin–orbit coupling.", "Within 0.3 eV of their bottom, the conduction bands have minima at the zone-boundary point k = (0.5, 0, 0) (one valley). Here k is in the reciprocal axes of the conventional cell. Valleys with a barrier of under 15 meV between them count as one.", "The undoped values hang on the gap, and the coefficient above all on the assumption that electrons and holes have the same relaxation time. At 300 and 600 K the gap is too wide for the sums to give them.", "The remaining notes are on the crystal's structure and ground state.", "Learned potentials relaxed some other structures of this formula and put them higher, and DFT didn't calculate them, so one may still be lower."], "on_the_method": {"known_error": "In our only tests with gaps over 1 eV in r²SCAN, on three oxides and TiCoSb, whose gaps reach 2.2 eV, it fell short of all 14 measured coefficients, typically by a third."}}, "run_times": {"this_property": ["r²SCAN+SOC single point with band energies, 4 runs (20 atoms, 36 k-points): from 29 s (bands at 40 k-points) to 53 s (bands at 112 k-points) on 16 vCPUs (AMD EPYC), summing to 2.7 min.", "BoltzTraP2, band interpolation and Boltzmann transport (20 atoms, 8 bands, 272 irreducible k-points): 6 s on 4 vCPUs (AMD EPYC).", "BoltzTraP2, band interpolation and search for valleys (20 atoms, 8 bands, 272 irreducible k-points): 4 s on 4 vCPUs (AMD EPYC).", "Together these used 44 vCPU-minutes."]}}